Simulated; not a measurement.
{"formula": "Nb3SnH2", "space_group": "Ama2", "property": "optical response and colour of a metal", "method": {"name": "r²SCAN", "program": "dft", "known_error": "In our tests on 21 metals, its reflectance near 633 nm missed the measured one by 4 percentage points in the median, but by 19 to 28 in copper, TiN and AuAl₂, and in an earlier test by 38 in VN."}, "notes": ["The spectrum is that of independent particles, without local fields or spin–orbit coupling. The free electrons' damping isn't calculated, but taken as 0.1 eV. The transitions between bands are smeared by 0.1 eV, and their lifetimes, which would smooth peaks and dips, are left out.", "A reflectance is a flat surface's at normal incidence, and the colour is that of its mirror reflection in daylight. They and ε are means over polarisations. The film is free-standing and has that mean ε, and the sunlight is AM1.5G. The sphere is far smaller than the wavelength, and a value for a range is a mean over photon energy.", "The lowest plasmon is taken as the first energy at which ε₁ rises through zero with an ε₂ under 2, or under 5 if that zero is sharp. The strongest peak of energy loss can lie far higher. Over 8 eV ε₁ often grazes zero, so the plasmon can be many eV wide, and another zero could have counted. Its energy hasn't been tested against measurement."], "values": {"unscreened_plasma_energy_of_free_electrons_eV": 4.11, "polarisation_of_plasmon_and_onset": "none, as they are those of the mean ε", "lowest_plasmon_eV": 19.47, "interband_onset_eV": null, "reflectance_percent": {"450 nm": 57, "550 nm": 58, "633 nm": 57, "650 nm": 57}, "permittivity_at_633_nm": {"ε1": 6.8, "ε2": 30}, "interband_ε2": {"0.5 eV": 43, "0.75 eV": 29, "1 eV": 26, "1.25 eV": 26, "1.5 eV": 27, "2 eV": 30, "3 eV": 18, "5 eV": 9.8}, "colour_CIELAB": {"L*": 81, "a*": -1, "b*": 1, "C*": 1}, "sunlight_absorbed_by_an_opaque_piece_percent": 42, "daylight_through_a_10_nm_film_percent": 15, "width_of_hyperbolic_range_eV": 0.0, "absorption_of_a_small_sphere_in_water_um2_per_um3": {"400 to 700 nm": 11, "700 to 1350 nm": 4.1}, "mean_interband_ε2_from_800_to_2500_nm": 29}, "structure": {"cell": {"a": 5.432, "b": 7.676, "c": 7.656}, "sites": [["Nb", "4a", 0, 0, 0], ["Nb", "4b", 0.25, 0.1226, 0.3595], ["Nb", "4b", 0.25, 0.3704, 0.1144], ["Sn", "4b", 0.25, 0.2477, 0.742], ["H", "4a", 0, 0, 0.49], ["H", "4b", 0.25, 0.3753, 0.3682]], "relaxed_in": "r²SCAN", "starting_structure": "a calculated one from the Materials Project"}, "ground_state": {"method": "r²SCAN", "program": "dft", "energy_above_hull_meV_per_atom": 10, "magnetic_order": "none"}, "notes_on_the_results": {"notes": ["The free electrons' plasma energy is 4.11 eV (4.2 along a, 4.1 along b and 4.1 along c). The mean ε₁ first rises through zero at 0.86 eV, but with an ε₂ of 31 that is too damped to count as a plasmon. The lowest zero that is sharp, or has little loss, is the plasmon at 19.47 eV.", "Up to 8 eV, the mean ε₂ of the transitions between bands has a local peak of 31 at 1.8 eV. It is already over 1 at 0.3 eV, the lowest energy that is looked at, so no onset is given. A clear window, in which it stays under 1 just above the plasmon, is looked for only where the plasmon lies under 5 eV.", "At 633 nm, depending on the polarisation, it reflects 56% along a, 58% along b and 58% along c, a contrast of 2 points.", "The absorption of a small sphere of it in water has no strong, clear peak between 0.5 and 5 eV, but rises to 54 μm² per μm³ by 5 eV. The sphere's plasmon needs ε₁ near −3.5 and a small ε₂.", "From 2.39 eV to 2.62 eV, ε₁ is negative for one polarisation and positive for another, and that is the widest of several such stretches. But to count as hyperbolic it has to be larger in size than ε₂ in both, and no such range is 0.05 eV wide. Within that stretch it comes nearest at 2.56 eV, where ε is 0.34 + 23i along a, −2.4 + 25i along b and −3.0 + 25i along c.", "The remaining notes are on the crystal's structure and ground state.", "The crystal lies 10 meV per atom above another structure of this formula, one from our own calculations in space group P4_2/mmc."]}, "run_times": {"this_property": ["r²SCAN single point with independent-particle optics (12 atoms, 360 k-points, 180-point k-mesh for the optics, 139 bands, k·p interpolation between the k-points): 2.9 min on 4 vCPUs (Intel Xeon)."]}}